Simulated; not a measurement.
{"formula": "K4Ti2(O2)2F8·H2O", "space_group": "C2/c", "property": "band gap", "method": {"name": "HSE06, without phonons or spin–orbit coupling, but for the values that name the coupling", "program": "dft"}, "notes": ["Coordinates of k are in the reciprocal axes of the conventional cell."], "caution": "The crystal's structure or ground state is in some doubt; see the notes after the results.", "values": {"band_gap_eV": 4.67, "gap_type": "direct", "valence_top_at": "zone-boundary point k = (1, 0, 0)", "conduction_bottom_at": "zone-boundary point k = (1, 0, 0)", "least_direct_gap_eV": 4.67, "band_gap_with_spin_orbit_eV": 4.67}, "structure": {"cell": {"a": 17.396, "b": 6.557, "c": 12.321, "beta": 119.72}, "sites": [["K", "8f", 0.0723, 0.24, 0.1222], ["K", "8f", 0.1717, 0.2554, 0.8235], ["Ti", "8f", 0.1733, 0.3369, 0.5324], ["O", "4e", 0, 0.9783, 0.25], ["O", "8f", 0.0827, 0.3567, 0.5746], ["O", "8f", 0.1064, 0.1474, 0.5673], ["H", "8f", 0.0429, -0.0722, 0.8112], ["F", "8f", 0.0966, 0.3265, 0.3565], ["F", "8f", 0.1636, 0.3693, 0.0232], ["F", "8f", 0.2296, 0.0793, 0.514], ["F", "8f", 0.2339, 0.1384, 0.3016]], "relaxed_in": "r²SCAN", "starting_structure": "a measured one from the Crystallography Open Database"}, "ground_state": {"method": "r²SCAN", "program": "dft", "energy_above_hull_meV_per_atom": 83, "band_gap_eV": 3.18, "magnetic_order": "none"}, "notes_on_the_results": {"notes": ["The valence bands are as high at Γ, to within 0.01 eV.", "Spin–orbit coupling doesn't change the gap in r²SCAN on this structure, and so is taken not to change HSE06's.", "The remaining notes are on the crystal's structure and ground state.", "The crystal's relaxation moved far from the starting structure."], "on_the_method": {"known_error": "In our tests on 35 oxides of early transition metals to which it gave over 4 eV, HSE06's gap was always wider than the measured one, mostly an edge of absorption, by 1.0 eV on average."}}, "run_times": {"this_property": ["HSE06 single point with band energies (42 atoms, 12 k-points, bands at 6 k-points): 33 s on 16 vCPUs (AMD EPYC).", "r²SCAN+SOC single point with band energies (42 atoms, 24 k-points, with a search for the band edges over many further k-points): 49 s on 16 vCPUs (AMD EPYC).", "Together these used 22 vCPU-minutes.", "Of these, the runs added for a study of the band edges with spin–orbit coupling (methods run: r²SCAN+SOC) used 13 vCPU-minutes.", "A calculation may also rest on runs that weren't added for it."]}}